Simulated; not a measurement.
{"formula": "Ta2Cu3Ge", "space_group": "P6_3/mmc", "property": "plasma frequency and Fermi velocity", "method": {"name": "r²SCAN", "program": "The DFT code and BoltzTraP2 26.3.1", "known_error": "In our tests on 28 metals, its plasma frequencies missed the measured ones by 13% in the median and were mostly too high, most of all in the magnets Fe and FeSn, at 1.7 and 2.6 times the measured."}, "notes": ["BoltzTraP2 interpolated the bands from 675 irreducible k-points. The sums over the Fermi surface are at 300 K, without spin–orbit coupling. The plasma frequency is Drude's, unscreened. All electrons are taken to have one mean free path λ, which isn't calculated. Correlations that make electrons heavier are left out."], "values": {"plasma_frequency_eV": 3.47, "rms_fermi_velocity_1e5_m_per_s": 2.83, "resistivity_times_mean_free_path_1e-16_ohm_m2": 12.5, "lowest_plasma_frequency_eV": 2.69, "highest_plasma_frequency_eV": 4.64, "resistivity_times_mean_free_path_along_best_axis_1e-16_ohm_m2": 7.03, "resistivity_times_mean_free_path_along_worst_axis_1e-16_ohm_m2": 20.3}, "structure": {"cell": {"a": 4.911, "c": 7.909}, "sites": [["Ta", "4f", "1/3", "2/3", 0.0631], ["Cu", "6h", 0.8281, 0.6562, 0.25], ["Ge", "2a", 0, 0, 0]], "relaxed_in": "r²SCAN", "starting_structure": "a calculated one from the Alexandria database"}, "ground_state": {"method": "r²SCAN", "program": "dft", "energy_above_hull_meV_per_atom": 87, "magnetic_order": "none"}, "notes_on_the_results": {"notes": ["The plasma frequency is 2.69 eV in the ab plane and 4.64 along c, with a root mean square of 3.47. On their own k-mesh, these sums have 0.79 states per eV and atom at the Fermi level.", "The resistivity times λ is 20.3 × 10⁻¹⁶ Ω m² in the ab plane and 7.03 along c, with a harmonic mean of 12.5."]}, "run_times": {"this_property": ["r²SCAN single point with band energies (12 atoms, 320 k-points, bands at 56 k-points): 33 s on 4 vCPUs (Intel Xeon).", "r²SCAN single point with band energies, 6 runs (12 atoms, 320 k-points): from 12 s (bands at 320 k-points) to 40 s (bands at 675 k-points) on 16 vCPUs, summing to 2.5 min.", "BoltzTraP2, band interpolation and Boltzmann transport, 4 runs (12 atoms, 10 bands): from 4 s (56 irreducible k-points) to 6 s (675 irreducible k-points) on 4 vCPUs (AMD EPYC), summing to 21 s.", "Together these used 44 vCPU-minutes."]}}